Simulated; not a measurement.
{"formula": "Ti2V2O7", "space_group": "C2/m", "property": "magnetic ground state among collinear orders", "method": {"name": "r²SCAN+U (U = 1.4 eV on Ti and 1 eV on V)", "program": "dft", "known_error": "On oxides and halides with a U in our tests, it told rightly whether a magnet has a net moment or is an antiferromagnet in 158 of 184, missed measured ordered moments by 0.3 μB on average, and gave an order to 10 of 11 that really have none."}, "notes": ["The moments are spins alone, and a site's is that within a sphere whose radius is about 0.4 of its atom's shortest bond.", "In our tests on oxides, the gap in r²SCAN with a U missed measured ones by 0.5 eV on average, and was about as often too wide as too narrow."], "caution": "Some of these results are doubtful; see the notes after them.", "values": {"magnetic_order": "antiferromagnetic", "kind_of_order_is_decided_in_this_method": true, "net_moment_μB_per_formula_unit": 0.0, "site_moments_μB": {"V": [1.53, -1.53]}, "list_of_orders": [{"order": "the ground state's order (spins opposed in all of the V–V pairs at 3.21 Å, none at 3.28 Å and none at 5.11 Å)", "energy_meV_per_magnetic_atom": -1.7}, {"order": "spins opposed in all of the V–V pairs at 3.21 Å, none at 3.28 Å and all at 5.11 Å", "energy_meV_per_magnetic_atom": -1.3}, {"order": "spins opposed in none of the V–V pairs at 3.21 Å, none at 3.28 Å and all at 5.11 Å", "energy_meV_per_magnetic_atom": -0.3}, {"order": "parallel spins", "energy_meV_per_magnetic_atom": 0}]}, "structure": {"cell": {"a": 6.232, "b": 8.448, "c": 5.125, "beta": 98.85}, "sites": [["Ti", "4i", 0.2598, 0, 0.399], ["V", "4g", 0, 0.3115, 0], ["O", "2c", 0, 0, 0.5], ["O", "4i", 0.4307, 0, 0.7421], ["O", "8j", 0.2334, 0.1845, 0.2061]], "relaxed_in": "r²SCAN+U (U = 1.4 eV on Ti and 1 eV on V)", "starting_structure": "a calculated one from the Alexandria database"}, "ground_state": {"method": "r²SCAN+U", "program": "dft", "energy_above_hull_meV_per_atom": 88}, "notes_on_the_results": {"notes": ["By their coarse meshes of k-points, the list's energies can be several meV off.", "Spins are opposed in all of the V–V pairs at 3.19 Å and in none at 3.28 Å. The spins form alternating (011) layers, 2.2 Å apart.", "This is the lowest state found from 13 collinear starts. The list's distances and energies, per V, are from rougher runs with fewer k-points, on the structure relaxed from parallel spins. With the two compared states relaxed and with the full k-points, this state lies 2.5 meV per V below parallel spins. The list leaves out further states, from +2.8 up.", "The electrons with a U may settle in several states, and this is the lowest that a search found in this cell."]}}